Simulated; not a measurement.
{"material": "ErH₂ on AlGaN₂(0001)", "family": "contacts to nitride semiconductors", "design": {"semiconductor": "AlGaN2", "face": "(0001)", "contact": "ErH2"}, "name": "ErH₂ on AlGaN₂(0001)", "semiconductor": "AlGaN2", "semiconductor_face": "(0001)", "contact": "ErH2", "contact_structure": "relaxed from COD 9009012", "contact_space_group": "Fm-3m", "spin": "none, so any magnetic order is left out", "terminating_element": null, "segregated_element": null, "method": "Periodic cells of alternating semiconductor and contact, each with two interfaces and its own orientation of the contact, which takes the strain. The learned potential PET-MAD chose each cell's endings and arrangement. Our DFT code then relaxed all but the semiconductor's middle in r²SCAN (PAW, 480 eV). That build's own runs of the bulk crystals set its energies and levels against tables of the crystals' lattices, energies of formation and HSE06 band edges. A barrier joins r²SCAN's Fermi level to the bulk's HSE06 band edges through the electrostatic potential in that middle, with spin–orbit coupling in the valence edge. It is the named face's, and the interface energy is the mean of that face's and the opposite one's. The interface energy is against the bulk semiconductor and the strained contact, whose strain energy is the learned potential's, at the chemical potentials given, which are in the middle of any range that is left free, and against the pure element for any added atoms. That with no reservoir has each cell at the potentials that favour it least, of those that the two crystals allow with the difference between the two mixed elements held as given. A relaxation has settled once its forces are under 0.12 eV/Å and the next step promises under 0.03 eV, or once they are under 0.35 eV/Å and two steps have gained under 0.03 eV.", "check_against_measurements": {"summary": "This method failed its comparison with measurements on such contacts. Against published electron barriers of 13 contacts on GaN and AlN, it was 1.16 eV off (root mean square), though studies of n-type and p-type layers differ by more than that among themselves. Within one study, the difference between two contacts was 1.00 eV off, which is worse than the 0.42 eV of predicting none. AlGaN₂, BN, most compounds and interface energies are unchecked. That comparison came before the search was made to favour stoichiometric faces, and a rerun of most of its cases was still worse than predicting none. The calculated gaps of GaN and AlN are 3.15 and 5.61 eV, against a measured 3.43 (Liu et al., MRS Proceedings) and 6.02 (Physical Review B 82, 075208, 2010). So these values are this method's, and aren't known to be a real contact's.", "properties": {}}, "notes": ["with one cell, the barrier is that of the arrangement found, and another search could give a different one", "across this face the ordered alloy is a stack of pure planes, and each face is tried with only three of its four endings, so which parent compound's layer the contact meets, and a surplus of up to a plane, needn't be a preference", "on this polar face the barrier is rough, as the potential's slope in the semiconductor's middle is followed in a straight line to the face", "the 4f electrons of Er are held in the core, as for a trivalent atom", "every interface is clean and at 0 K; the search lets the outer 3 to 4 Å of each crystal mix, which for a reactive metal can take up most or all of the contact, as that may be only 11 Å thick", "the search is short and can miss the lowest arrangement, and the barriers have no image lowering or band bending", "the k-mesh is shifted to leave out the zone's centre, so states at a band's very edge aren't sampled; a negative barrier means that the Fermi level lies in the band, and its size is rough", "VASP supplied the band edges' small steps from the k-mesh to the true extrema, and the spin–orbit shift", "the learned potential was given Y in place of Er", "the two mixed elements' chemical potentials differ as the energies of formation of AlN and GaN do, or as nearly as the contact allows", "in choosing the cells, any more or less N than a stoichiometric face has was priced at whichever end of the semiconductor's range of chemical potentials favours it least", "AlGaN₂ is an ordered crystal, which stands for the alloy with equal parts", "the search could add or remove outer atoms, so the element that meets the contact needn't be the one that usually ends this face"], "caution": "Some of these results are doubtful; see the notes after them.", "electron_barrier_eV": 1.48, "hole_barrier_eV": 2.71, "hse06_band_gap_eV": 4.18, "interface_energy_J_per_m2": 0.81, "interface_energy_with_no_reservoir_J_per_m2": 1.53, "values_are": "means over the cells", "cells_without_a_result": 0, "barrier_standard_error_eV": 0.27, "barrier_standard_error_is": "from the 0.27 eV by which such a contact's cells usually scatter", "chemical_potentials_against_the_elements_eV": {"Al": -2.6, "Ga": -0.65, "N": -0.65, "Er": -1.17, "H": -0.59}, "cells": [{"contact_face": "(111)", "contact_strains_percent": [0.7, 0.7], "area_angstrom2": 34.3, "formula": "H28Al16Er15Ga20N39", "electron_barrier_eV": 1.48, "hole_barrier_eV": 2.71, "interface_energy_J_per_m2": 0.81, "rough_electron_barrier_at_the_opposite_face_eV": 0.88, "k_mesh": [6, 6, 1], "largest_force_eV_per_angstrom": 0.054, "relaxation_settled": true, "thickest_mixed_layer_angstrom": 0.8, "contact_atoms": 43, "contact_atoms_over_3.6_angstrom_from_the_semiconductors": 26, "structure_from_the_learned_potential": {"lattice_angstrom": [[6.291, 0.0, 0.0], [-3.145, 5.448, 0.0], [-0.593, -1.457, 38.289]], "species": ["H", "H", "H", "H", "H", "H", "H", "H", "H", "H", "H", "Er", "Er", "Er", "N", "N", "N", "N", "Ga", "Ga", "Ga", "Ga", "N", "N", "N", "N", "Al", "Al", "Al", "Al", "N", "N", "N", "N", "Ga", "Ga", "Ga", "Ga", "N", "N", "N", "N", "Al", "Al", "Al", "Al", "N", "N", "N", "N", "Ga", "Ga", "Ga", "Ga", "N", "N", "N", "N", "Al", "Al", "Al", "Al", "N", "N", "N", "N", "Ga", "Ga", "Ga", "Ga", "Al", "N", "N", "N", "N", "Al", "Al", "Al", "Ga", "N", "N", "N", "Ga", "Ga", "Ga", "N", "N", "Er", "N", "Er", "Er", "N", "H", "H", "H", "H", "Er", "Er", "Er", "H", "H", "H", "H", "H", "H", "Er", "Er", "Er", "H", "H", "H", "H", "H", "H", "H", "Er", "Er", "Er"], "cartesian_positions_angstrom": [[2.115, 5.509, -19.217], [1.396, 3.7, -20.078], [-2.177, 5.409, -19.842], [-1.029, 3.538, -14.774], [2.184, 5.44, -14.875], [2.114, 1.844, -14.784], [1.05, 3.721, -13.432], [4.176, 1.702, -13.45], [-1.926, 5.42, -13.404], [0.053, 1.804, -12.84], [3.202, 3.619, -12.799], [2.146, 5.442, -12.587], [-0.976, 3.611, -12.537], [2.143, 1.793, -12.547], [-0.003, 5.446, -10.799], [1.576, 2.711, -10.537], [3.129, 5.45, -10.534], [-1.566, 2.73, -10.526], [0.001, 1.813, -9.844], [-1.596, 4.575, -9.836], [3.184, 1.809, -9.828], [1.547, 4.51, -9.842], [-1.564, 4.551, -7.913], [3.15, 1.803, -7.91], [1.557, 4.54, -7.916], [0.001, 1.817, -7.905], [-1.565, 2.724, -7.313], [6.285, 0.006, -7.316], [1.57, 2.718, -7.313], [-0.0, 5.447, -7.293], [-0.003, -0.0, -5.442], [-1.574, 2.727, -5.439], [3.144, -0.0, -5.427], [1.572, 2.725, -5.438], [1.574, 4.539, -4.75], [3.145, 1.82, -4.751], [-1.577, 4.541, -4.75], [-0.001, 1.816, -4.755], [1.573, 4.54, -2.798], [3.145, 1.816, -2.798], [-1.573, 4.54, -2.798], [0.0, 1.816, -2.798], [0.0, 0.0, -2.226], [-1.573, 2.724, -2.226], [3.145, 0.0, -2.226], [1.573, 2.724, -2.226], [0.0, 0.0, -0.334], [-1.573, 2.724, -0.334], [3.145, 0.0, -0.334], [1.573, 2.724, -0.334], [1.573, 4.54, 0.334], [3.145, 1.816, 0.334], [-1.573, 4.54, 0.334], [0.0, 1.816, 0.334], [1.573, 4.54, 2.3], [3.145, 1.816, 2.3], [-1.573, 4.54, 2.3], [0.0, 1.816, 2.3], [0.0, 0.0, 2.872], [-1.573, 2.724, 2.872], [3.145, 0.0, 2.872], [1.573, 2.724, 2.872], [0.008, 0.003, 4.79], [-1.564, 2.725, 4.79], [3.151, 0.01, 4.778], [1.574, 2.718, 4.796], [1.576, 4.543, 5.391], [3.154, 1.813, 5.408], [-1.563, 4.548, 5.401], [-0.002, 1.811, 5.417], [4.706, 2.772, 7.932], [1.573, 4.528, 7.365], [-1.563, 4.558, 7.401], [-0.016, 1.81, 7.479], [3.16, 1.809, 7.444], [1.585, 2.735, 7.883], [3.129, 5.404, 7.921], [0.029, 5.422, 7.946], [-0.035, 1.792, 10.094], [1.578, 2.706, 9.811], [3.087, 5.39, 9.843], [0.074, 5.413, 9.88], [3.156, 1.802, 10.264], [1.591, 4.443, 10.677], [-1.563, 4.747, 10.666], [-1.588, 2.852, 9.974], [1.597, 3.936, 12.543], [0.628, 2.009, 13.406], [1.558, 0.133, 12.43], [3.665, 3.91, 13.592], [3.59, 0.138, 13.57], [4.761, 1.99, 13.89], [-0.824, 4.353, 14.958], [0.696, 2.121, 15.681], [3.579, 3.89, 15.844], [3.804, 0.166, 15.882], [4.817, 2.051, 16.257], [1.644, 0.243, 16.564], [1.67, 3.82, 16.826], [2.819, 1.981, 17.235], [-0.502, 3.896, 17.305], [5.789, 0.318, 17.294], [1.702, 0.303, 18.776], [4.731, 2.01, 18.656], [0.551, 5.692, 20.207], [2.655, 2.133, 19.57], [-0.576, 3.879, 19.518], [5.838, 0.324, 19.585], [3.616, 3.963, 20.468], [4.721, 1.993, 21.275], [0.576, 2.262, 20.379], [1.594, 0.576, 21.241], [2.566, 2.272, 21.956], [-0.48, 3.974, 21.864], [5.709, 0.219, 21.924], [3.706, 3.953, 22.61], [3.612, 0.369, 22.504], [0.473, 2.12, 22.546]]}, "structure_relaxed_in_r2scan": {"lattice_angstrom": [[6.291, 0.0, 0.0], [-3.145, 5.448, 0.0], [-0.537, -1.575, 37.85]], "species": ["H", "H", "H", "H", "H", "H", "H", "H", "H", "H", "H", "Er", "Er", "Er", "N", "N", "N", "N", "Ga", "Ga", "Ga", "Ga", "N", "N", "N", "N", "Al", "Al", "Al", "Al", "N", "N", "N", "N", "Ga", "Ga", "Ga", "Ga", "N", "N", "N", "N", "Al", "Al", "Al", "Al", "N", "N", "N", "N", "Ga", "Ga", "Ga", "Ga", "N", "N", "N", "N", "Al", "Al", "Al", "Al", "N", "N", "N", "N", "Ga", "Ga", "Ga", "Ga", "Al", "N", "N", "N", "N", "Al", "Al", "Al", "Ga", "N", "N", "N", "Ga", "Ga", "Ga", "N", "N", "Er", "N", "Er", "Er", "N", "H", "H", "H", "H", "Er", "Er", "Er", "H", "H", "H", "H", "H", "H", "Er", "Er", "Er", "H", "H", "H", "H", "H", "H", "H", "Er", "Er", "Er"], "cartesian_positions_angstrom": [[2.05, 5.59, -19.072], [1.308, 3.758, -19.794], [-2.33, 5.424, -19.864], [-1.058, 3.552, -14.705], [2.188, 5.44, -14.821], [2.089, 1.863, -14.72], [1.059, 3.634, -13.332], [4.206, 1.789, -13.342], [-2.057, 5.435, -13.35], [0.017, 1.801, -12.64], [3.163, 3.62, -12.668], [2.12, 5.449, -12.574], [-1.015, 3.608, -12.556], [2.106, 1.794, -12.558], [-0.0, 5.448, -10.764], [1.595, 2.691, -10.506], [3.108, 5.444, -10.512], [-1.554, 2.756, -10.498], [0.002, 1.813, -9.867], [-1.596, 4.586, -9.847], [3.198, 1.811, -9.842], [1.542, 4.497, -9.849], [-1.567, 4.556, -7.895], [3.156, 1.802, -7.893], [1.556, 4.537, -7.897], [0.001, 1.815, -7.887], [-1.562, 2.727, -7.324], [6.283, 0.007, -7.323], [1.57, 2.713, -7.324], [0.0, 5.447, -7.296], [-0.004, -0.003, -5.429], [-1.573, 2.728, -5.43], [3.145, -0.0, -5.414], [1.576, 2.722, -5.43], [1.574, 4.536, -4.756], [3.148, 1.818, -4.756], [-1.576, 4.54, -4.756], [-0.0, 1.816, -4.762], [1.573, 4.54, -2.798], [3.145, 1.816, -2.798], [-1.573, 4.54, -2.798], [0.0, 1.816, -2.798], [0.0, 0.0, -2.226], [-1.573, 2.724, -2.226], [3.145, 0.0, -2.226], [1.573, 2.724, -2.226], [0.0, 0.0, -0.334], [-1.573, 2.724, -0.334], [3.145, 0.0, -0.334], [1.573, 2.724, -0.334], [1.573, 4.54, 0.334], [3.145, 1.816, 0.334], [-1.573, 4.54, 0.334], [0.0, 1.816, 0.334], [1.573, 4.54, 2.3], [3.145, 1.816, 2.3], [-1.573, 4.54, 2.3], [0.0, 1.816, 2.3], [0.0, 0.0, 2.872], [-1.573, 2.724, 2.872], [3.145, 0.0, 2.872], [1.573, 2.724, 2.872], [-0.003, 0.004, 4.766], [-1.569, 2.731, 4.765], [3.146, 0.004, 4.754], [1.57, 2.716, 4.764], [1.565, 4.536, 5.42], [3.152, 1.815, 5.43], [-1.567, 4.552, 5.43], [-0.005, 1.819, 5.442], [4.691, 2.775, 7.973], [1.56, 4.522, 7.366], [-1.566, 4.573, 7.386], [-0.012, 1.82, 7.429], [3.163, 1.819, 7.384], [1.605, 2.72, 7.961], [3.118, 5.415, 7.936], [0.025, 5.461, 8.017], [-0.035, 1.81, 10.12], [1.618, 2.663, 9.85], [3.067, 5.401, 9.821], [0.072, 5.469, 9.898], [3.212, 1.833, 10.792], [1.555, 4.434, 10.652], [-1.562, 4.717, 10.58], [-1.578, 2.851, 9.882], [1.483, 3.952, 12.585], [0.696, 1.9, 13.222], [1.397, -0.086, 12.389], [3.641, 3.644, 13.343], [3.51, 0.187, 13.376], [4.952, 1.834, 13.99], [-0.98, 4.504, 14.759], [0.644, 2.035, 15.707], [3.463, 3.884, 15.612], [3.792, 0.076, 15.748], [4.757, 2.006, 16.107], [1.651, 0.188, 16.43], [1.61, 3.732, 16.657], [2.757, 1.901, 17.109], [-0.534, 3.826, 17.135], [5.765, 0.264, 17.094], [1.683, 0.194, 18.629], [4.745, 2.009, 18.655], [0.6, 5.639, 20.062], [2.655, 2.046, 19.334], [-0.503, 3.831, 19.37], [5.814, 0.239, 19.346], [3.613, 3.854, 20.134], [4.766, 2.051, 21.005], [0.61, 2.101, 20.153], [1.678, 0.18, 20.943], [2.606, 2.103, 21.702], [-0.385, 3.859, 21.564], [5.764, 0.158, 21.666], [3.792, 3.854, 22.275], [3.635, 0.219, 22.254], [0.483, 2.07, 22.286]]}}], "notes_on_the_results": {"notes": ["in cell 1 the two interfaces together hold much more N than the semiconductor's formula gives, as the search could add and remove atoms; a real contact with less N to draw on could have another barrier", "in the cell part of the thin contact has sheared or left its crystal's sites, and the interface energy includes what that gained", "the search could add or remove atoms at the chemical potentials given, as if from a reservoir, and the interface energy includes what that gained; had the two crystals been their only source, with pure elements left over or the alloy's proportions shifted, the same cells would give 1.53 J/m², or less if those elements reacted in turn", "the bulk lattices, and any relaxation that isn't's, with its printed forces, are from older builds, which hold a lanthanide's 4f shell in the core by other PAW files: pslibrary's, with an added f projector"]}, "run_times": ["structure search with the learned potential PET-MAD (118 atoms): 708 s on 16 vCPUs (AMD EPYC).", "r²SCAN relaxation in our DFT code (118 atoms): 309 s on 16 vCPUs (Intel Xeon).", "r²SCAN single point of a contact's cell in our DFT code (118 atoms): 94 s on 16 vCPUs (AMD EPYC).", "r²SCAN single point of the bulk semiconductor in our DFT code (4 atoms): 4 s on 16 vCPUs (AMD EPYC).", "r²SCAN single points of the bulk references in our DFT code, 3 runs (2 to 4 atoms): 3 to 8 s each on 8 vCPUs (AMD EPYC, Intel Xeon).", "r²SCAN single points of the bulk references in our DFT code, 4 runs (1 to 4 atoms): 4 to 7 s each on 16 vCPUs (AMD EPYC, Intel Xeon)."]}